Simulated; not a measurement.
{"formula": "LaRhGe3", "space_group": "I4mm", "property": "surface energy and work function", "of": {"face": "(0 0 1)", "terminations": ["La, with Ge at 0.80 Å beneath it as cut", "Rh, with 2 Ge at 1.03 Å beneath it as cut"]}, "method": {"name": "r²SCAN on a slab", "program": "dft", "known_error": "In our r²SCAN tests, work functions were 0.2 eV too low on average and up to 0.7 (37 faces of 16 crystals), and five elements' mean surface energies within 21% of measurement; compounds' are untested."}, "notes": ["The surface stress is rough: in our test on one face of a metal, it went from 0.8 to 1.9 N/m with the mesh and the thickness.", "The cut breaks 20.3 La–Ge (3.45 Å), 20.3 La–Rh (3.53 Å) and 5.1 Rh–Ge (2.41 Å) bonds per nm², for the two new faces together.", "The slab's two sides differ, so its energy and stress are their means, and any pair of numbers is in the order of the terminations.", "The slab is bare and stoichiometric. A learned potential (PET-OMat) chose its cut and starting positions, from which r²SCAN relaxed it, with its middle held. A reconstruction may have been missed, and no other thickness was tried."], "values": {"mean_surface_energy_J_per_m2": 1.4, "work_function_eV": [2.62, 4.58], "mean_tensile_surface_stress_averaged_over_directions_N_per_m": 0.4, "outer_atoms_move_out_from_slab_middle_A": [{"La": -0.22}, {"Rh": -0.1}]}, "structure": {"cell": {"a": 4.44, "c": 10.075}, "sites": [["La", "2a", 0, 0, 0], ["Rh", "2a", 0, 0, 0.3404], ["Ge", "2a", 0, 0, 0.5798], ["Ge", "4b", 0, 0.5, 0.238]], "relaxed_in": "r²SCAN", "starting_structure": "a calculated one from the Materials Project", "slab": {"atoms": 15, "thickness_A": 15.1, "surface_cell": {"a": 4.44, "b": 4.44, "gamma": 90.0}}}, "ground_state": {"method": "r²SCAN", "program": "dft", "energy_above_hull_meV_per_atom": 0, "magnetic_order": "none"}, "run_times": {"this_property": ["The learned potential PET-OMat, first guess at the structure, which DFT may not use (5 atoms): 9 s on 4 vCPUs (AMD EPYC).", "The learned potential PET-OMat, screening and relaxations of candidate slabs, 3 runs (at most 112 atoms): from 28 s (1 face) to 96 s (12 faces) on 16 vCPUs, summing to 2.6 min.", "r²SCAN relaxation in a fixed cell, 4 runs (cell with vacuum, 5 steps): from 18 s (15 atoms, 81 k-points) to 2.7 min (40 atoms, 35 k-points) on 16 vCPUs (AMD EPYC), summing to 5.4 min.", "r²SCAN single point, 4 runs: from 66 s (10 atoms, 1,120 k-points) to 2.9 min (40 atoms, 70 k-points, cell with vacuum) on 16 vCPUs (AMD EPYC), summing to 6.5 min.", "r²SCAN single point, 4 runs: from 23 s (5 atoms, 13×13×13 k-mesh) to 78 s (5 atoms, 2,704 k-points) on 4 vCPUs (AMD EPYC), summing to 3.7 min.", "Together these used 4.1 vCPU-hours.", "These runs were for 4 cuts of its faces together."]}}